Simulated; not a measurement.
{"formula": "CoZnGa", "space_group": "Pmmm", "property": "altermagnetism and spin splitting", "method": {"name": "r²SCAN", "program": "dft", "known_error": "Its classing of a given order agreed with a second analysis for all 137 antiferromagnets in our tests, so it is as sure as the calculated order and structure."}, "notes": ["The remaining notes are on the crystal's structure and ground state.", "r²SCAN can give a metal moments that are too large, or that the real one lacks, and can choose the wrong order."], "values": {"is_altermagnet": false, "largest_spin_moment_within_a_sphere_μB": 1.05}, "structure": {"cell": {"a": 2.63, "b": 3.994, "c": 4.197}, "sites": [["Co", "1a", 0, 0, 0], ["Zn", "1d", 0.5, 0, 0.5], ["Ga", "1f", 0.5, 0.5, 0]], "relaxed_in": "r²SCAN", "starting_structure": "a calculated one from the Alexandria database"}, "ground_state": {"method": "r²SCAN", "program": "dft", "energy_above_hull_meV_per_atom": 0, "magnetic_order": "antiferromagnetic"}, "notes_on_the_results": {"notes": ["In the calculated order, spins are opposed in all of the Co–Co pairs at 2.63 Å. The real crystal's pattern can be another.", "It isn't an altermagnet, since a translation takes one spin's atoms to the other's, which makes the two spins' bands the same at every k-point. None of the orders that were searched is one."]}}